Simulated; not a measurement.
{"formula": "Ag2CdGeSe4", "space_group": "I-42m", "property": "point defect", "of": {"defect": "Ge on Cd's site"}, "method": {"name": "HSE06 supercell at one k-point, with the atoms held where r²SCAN+rVV10 left them after a search in PBEsol, and corrected for its size", "program": "VASP 6.6.1, with our DFT code for the band gap and the permittivities, our DFT code for the step to the valence-band top, and pydefect 0.10.1 for the correction", "known_error": "This sort of defect wasn't checked systematically, but donors' levels deeper than 0.1 eV were 0.3 eV from measured ones on average, and anion vacancies' 0.5 eV. Any check of this hybrid's levels against measurement, here or in the notes, used r²SCAN's step from the supercell's highest filled level to the valence-band top. None was repeated with the hybrid's own step, which is used here. That step is calculated in our DFT code, and is taken to be the same in VASP."}, "notes": ["Only the nearest neighbours are listed, so longer bonds may be left out.", "The remaining notes are on the crystal's structure and ground state.", "r²SCAN+rVV10 puts Cu's and Ag's filled d levels too high, so such a compound's gap is typically 0.6 to 1.1 eV too narrow, and can close."], "caution": "Some of these results are doubtful; see the notes after them.", "values": {"host_band_gap_eV": 0.88, "stable_charges": [2, 1, 0], "transition_levels": [{"charges": "+2/+1", "above_valence_band_eV": 0.22, "below_conduction_band_eV": 0.66}, {"charges": "+1/0", "above_valence_band_eV": 0.26, "below_conduction_band_eV": 0.61}]}, "structure": {"cell": {"a": 5.856, "c": 12.126}, "sites": [["Ag", "4d", 0, 0.5, 0.25], ["Cd", "2a", 0, 0, 0], ["Ge", "2b", 0, 0, 0.5], ["Se", "8i", 0.2286, 0.2286, 0.3812]], "relaxed_in": "r²SCAN+rVV10", "starting_structure": "a calculated one, made by putting other elements into a structure from the Materials Project or the Crystallography Open Database and relaxing it with the learned potential PET-OMat"}, "ground_state": {"method": "r²SCAN+rVV10", "program": "our DFT code", "energy_above_hull_meV_per_atom": 21, "magnetic_order": "none"}, "notes_on_the_results": {"notes": ["Charges from +2 to −2 were calculated, in a supercell of 48 atoms whose images lie 11.1 Å apart. There, at one mean-value k-point, away from Γ, VASP relaxed 19 defect structures with PBEsol, and then, with r²SCAN+rVV10, the best at each charge that the defect held. A relaxation stops, often at its first step in the second functional, once it is predicted to gain under 4 meV more in the first or 8 meV in the second, and that gain is counted. One that runs out of steps may have up to 50 meV left. The size correction (after Kumagai and Oba) uses a static permittivity of 10.2 to 11.7 by axis, from our DFT code's perturbation theory with r²SCAN. That functional gives this crystal a direct gap of only 0.32 eV, so the permittivity is a rough one, from a coarse k-mesh that avoids the points of high symmetry.", "VASP then ran HSE06 on three of the defect's structures and on the perfect cell, with the atoms held. Those are the states that were stable in r²SCAN or might become so, and the hybrid hasn't tested any other charge. The valence-band top is the perfect cell's highest level, moved by HSE06's own step from its k-point to the true top, and the gap of 0.9 eV is HSE06's by our DFT code. The step from the perfect cell's highest filled level to the valence-band top is 0.25 eV, by two HSE06 runs in our DFT code on r²SCAN+rVV10's structures: the perfect supercell at its one k-point, and the crystal's own cell on a k-mesh. Having only one k-point shifts that level, usually downwards through the exact exchange, and counting the step from it cancels that error.", "As the Fermi level rises through the gap, the defect's charge goes from +2 to +1, then 0. (+2/+1) lies 0.22 eV above the valence-band top and 0.66 eV below the conduction-band bottom. (+1/0) lies 0.26 eV above the valence-band top and 0.61 eV below the conduction-band bottom. No negative state was found to be stable in the gap.", "Counting from the valence-band top, the study from r²SCAN+rVV10's energies, in the same gap, has (+2/+1) at 0.18 eV; (+1/0) at 0.26 eV.", "At a charge of +2, it has 4 Se at 2.46 Å, where Cd had 4 Se at 2.67 Å. At a charge of +1, with one unpaired electron and 74% of the atoms' spin on four Se and one Ge, it has 4 Se at 2.59 Å, where Cd had 4 Se at 2.67 Å. At a charge of 0, it has 4 Se at 2.63 to 2.68 Å, where Cd had 4 Se at 2.67 Å, and lies 0.6 Å off the site.", "That near the valence-band top, and at so high a charge, (+2/+1) may not lie in the gap at all, given the error of the correction for the cell's size. Not every starting structure settled in the search for a distortion that traps an electron at a charge of +2, so a lower state at a charge of +1 may have been missed.", "The charge +1 is stable by only 0.02 eV, which is within this method's error, so it may not be stable at all."]}, "run_times": {"this_property": ["Our DFT code, r²SCAN single point, 2 runs (8 atoms): 10 s (75 k-points) and 18 s (200 k-points) on 4 vCPUs (AMD EPYC).", "Our DFT code, r²SCAN single point with band energies, 3 runs (8 atoms): from 12 s (147 k-points, bands at 3 k-points) to 26 s (147 k-points, bands at 70 k-points) on 4 vCPUs (AMD EPYC), summing to 50 s.", "Our DFT code, HSE06 single point with band energies (8 atoms, 75 k-points, bands at 1 k-point): 52 s on 16 vCPUs (AMD EPYC).", "Our DFT code, HSE06 single point (8 atoms, 75 k-points): 32 s on 16 vCPUs (AMD EPYC).", "Our DFT code, r²SCAN DFPT permittivity and Born charges with their ground state (8 atoms, 75 k-points): 15 min on 4 vCPUs (AMD EPYC).", "Our DFT code, r²SCAN DFPT Γ-point phonons with their ground state (8 atoms, 75 k-points): 15 min on 16 vCPUs (AMD EPYC).", "pydefect, finite-size charge corrections, 20 runs: 2 to 3 s each on 4 vCPUs (AMD EPYC), summing to 48 s.", "Our DFT code, HSE06 single point of the perfect supercell for the step to the valence-band top (48 atoms, 1 k-point): 32 s on 16 vCPUs (Intel Xeon).", "Our DFT code, HSE06 single point with band edges for the step to the valence-band top (8 atoms, 100 k-points): 39 s on 16 vCPUs (Intel Xeon).", "Its runs, timed or not, include those on the perfect crystal, and the semilocal search for the defect's structures."]}}